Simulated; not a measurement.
{"formula": "Ba2Y2CuPtO8", "space_group": "Pnma", "property": "refractive index and optical absorption", "method": {"name": "r²SCAN by independent particles, moved to HSE06's gap, without excitons, local fields, phonons or spin–orbit coupling", "program": "dft", "known_error": "We have no test on magnets, and in our tests on 54 other crystals with direct gaps over 1.2 eV, it missed the refractive index measured below the gap by 3% on average."}, "notes": ["The onsets share the error of HSE06's gap. In our tests on nine magnetic oxides of copper, HSE06's gap was always wider than the measured one, by 1.4 eV on average.", "The remaining notes are on the crystal's structure and ground state.", "r²SCAN can choose the wrong magnetic order, or give one to a crystal that really has none."], "caution": "Some of these results are doubtful; see the notes after them.", "structure": {"cell": {"a": 13.211, "b": 5.681, "c": 10.332}, "sites": [["Ba", "4c", 0.0767, 0.25, 0.0902], ["Ba", "4c", 0.293, 0.25, 0.8118], ["Y", "4c", 0.0834, 0.25, 0.4847], ["Y", "4c", 0.3576, 0.25, 0.187], ["Cu", "4c", 0.0397, 0.25, 0.7668], ["Pt", "4c", 0.3066, 0.25, 0.4663], ["O", "4c", 0.2045, 0.25, 0.3138], ["O", "4c", 0.4118, 0.25, 0.6077], ["O", "8d", 0.0074, 0.0083, 0.6371], ["O", "8d", 0.1134, 0.5061, 0.8617], ["O", "8d", 0.2182, 0.0098, 0.5556]], "relaxed_in": "r²SCAN", "starting_structure": "a measured one from the Crystallography Open Database"}, "values": {"refractive_index_at_long_wavelengths": 2.16, "electronic_permittivity": 4.65, "refractive_index_at_589_nm": 2.25, "refractive_index_at_589_nm_by_polarisation": {"along a": 2.21, "along b": 2.25, "along c": 2.28}, "birefringence_at_long_wavelengths": 0.046, "birefringence_at_589_nm": 0.065, "abbe_number": 12, "onset_of_direct_absorption_at_1_per_μm_eV": 2.8, "onset_above_band_gap_eV": 0.02, "onset_of_direct_absorption_at_10_per_μm_eV": 2.89, "direct_absorption_at_589_nm_per_μm": 0, "efficiency_of_an_ideal_solar_cell_0.5_μm_thick_by_direct_absorption_percent": 7.0}, "ground_state": {"method": "r²SCAN", "program": "dft", "energy_above_hull_meV_per_atom": 0, "magnetic_order": "antiferromagnetic", "kind_of_order_is_decided_in_this_method": false}, "notes_on_the_results": {"notes": ["Every transition is moved up by 1.87 eV, which makes the least direct gap 2.79 eV, as in HSE06. That is also its band gap.", "The transition across r²SCAN's least direct gap is weak: its Kane energy 2|p|²/m is 0.03 eV, as a mean over polarisations (0.03 along a, 0.03 along b and 0.04 along c). Several states lie at each end, and the Kane energy is summed over those at one end. The first transition at that point whose mean Kane energy is 1 eV or more lies 2.65 eV higher.", "The polarisations' onsets lie close together: their spread, from where one reaches 1 per μm to where all do, is 0.01 eV.", "Up to 10 eV, the mean ε₂, smoothed, has peaks of 1.4 at 3.0 eV, 5.2 at 5.7 eV, 3.0 at 6.7 eV and 5.3 at 8.6 eV.", "Sunlight (AM1.5G) offers 3.2 mA/cm² above the band gap of 2.79 eV, of which a film 500 nm thick on a mirror, with no reflection at its front, absorbs 3.1. With only the radiative loss of a perfect absorber with that gap, a film's efficiency would be 7.0%. That is as uncertain as the absorption near the edge.", "The shift exceeds the gap that it corrects, so the strength of the absorption near the edge is uncertain. Where that absorption is strong, the index is uncertain too, even at long wavelengths. In a magnet one shift for all transitions is crude, and those within an ion's own shell, which colour many such crystals, are missing. If p, d or f levels of Pt form a band edge, spin–orbit coupling mixes them, which can brighten a weak or forbidden transition, though not one that parity forbids.", "The order of its spins splits polarisations that the given structure makes alike, so the spread of the onsets is unsure, and the birefringence may owe something to that order.", "Spin–orbit coupling, which is left out, narrows the band gap by an estimated 0.10 eV, and may move the onsets by as much. The Abbe number would be lower, with the edge so near to blue light.", "The remaining notes are on the crystal's structure and ground state.", "The magnetic order is undecided, since the lowest states are too close to rank with confidence.", "Without a U, the gap in r²SCAN of a compound with moments on an open d shell can be several times too narrow."]}, "run_times": {"this_property": ["HSE06 single point with band energies (112 atoms, 3 k-points, bands at 1 k-point, spin-polarised): 3.4 min on 32 vCPUs (AMD EPYC).", "r²SCAN single point with independent-particle optics, 2 runs (112 atoms, 32 k-points, spin-polarised): 15 min (1 k-point for the optics, 341 empty bands) and 6.9 h (530 empty bands) on 32 vCPUs.", "Together these used 232 vCPU-hours."]}}